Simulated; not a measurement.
{"formula": "MgCd3Se4", "space_group": "P-43m", "property": "orbital make-up of the electronic states", "method": {"name": "r²SCAN+rVV10, with Löwdin's projections of the states", "program": "our DFT code", "known_error": "In our tests on 61 crystals, our DFT code and VASP agreed within 0.05 eV on a centre and 1 point on a share nine times in ten, but another choice of orbitals often changes a share by 10 to 60% of itself, and typically moves a centre by 0.1 eV, or by 0.3 for an early metal's d and 0.7 for a metal's p."}, "notes": ["Our DFT code projects the states on free atoms' orbitals, made orthogonal by Löwdin's method, and our own script averages over energy, so counts and shares are approximate.", "A shell's centre is the mean energy of the middle 80% of its filled states, over all its element's atoms, and its marks are the means around their 10% and 90% points. Its count includes its share of the bonds, so a formally empty shell has one too.", "In our tests against measurement (in arXiv:1505.05245 and arXiv:2007.11150), r²SCAN put the d states of Zn and Cd 1.6 to 3.2 eV too high.", "Energies are from the valence-band top, and states are counted down to −17 eV. A shell may have gaps between its marks, so its centre is a mean and needn't be a level. Weight in a distant band can pull a mark far out, and the centre too.", "The shares of the highest filled and the lowest empty state are means over any states that are degenerate with them. Those within 0.3 eV can differ, since a flatter band nearby can outweigh that state.", "These states are calculated without spin–orbit coupling, which would split Se 4p.", "The remaining notes are on the crystal's structure and ground state.", "The gap in r²SCAN+rVV10 is typically 20 to 30% too narrow, by our tests."], "caution": "Some of these results are doubtful; see the notes after them.", "values": {"filled_shells": {"Cd 4d": {"electrons_per_atom": 10.0, "centre_eV": -7.65, "lower_mark_eV": -7.9, "upper_mark_eV": -7.4}, "Se 4p": {"electrons_per_atom": 5.2, "centre_eV": -1.82, "lower_mark_eV": -4.0, "upper_mark_eV": -0.5}}, "shares_within_0.3_eV_of_the_valence_band_top_percent": {"Se 4p": 93, "Cd 4d": 5, "the rest": 2}, "shares_within_0.3_eV_of_the_conduction_band_bottom_percent": {"Se 4p": 9, "the rest": 90}, "shares_of_the_highest_filled_state_percent": {"Se 4p": 93, "Cd 4d": 5, "the rest": 2}, "shares_of_the_lowest_empty_state_percent": {"Se 4p": 2, "the rest": 98}}, "structure": {"cell": {"a": 6.057}, "sites": [["Mg", "1a", 0, 0, 0], ["Cd", "3c", 0, 0.5, 0.5], ["Se", "4e", 0.2446, 0.2446, 0.2446]], "relaxed_in": "r²SCAN+rVV10", "starting_structure": "a calculated one from the Open Quantum Materials Database"}, "ground_state": {"method": "r²SCAN+rVV10", "program": "our DFT code", "energy_above_hull_meV_per_atom": 8, "magnetic_order": "none"}, "notes_on_the_results": {"notes": ["At the conduction-band bottom the band is so light that few k-points lie near it, so the shares within 0.3 eV of it may be off by 10 points.", "The rest of the states lies in shells that aren't named, such as most elements' outer s, or in no orbital, as between the atoms. At the conduction-band bottom it is so large that the named shells are a poor description. Most metals' empty p shells aren't projected on, so their neighbours' counts and shares take in part of that weight."]}, "run_times": {"this_property": ["Our DFT code, r²SCAN+rVV10 single point with density of states (8 atoms, 4×4×4 k-mesh, 9×9×9 k-mesh for the density of states): 9 s on 16 vCPUs (AMD EPYC)."]}}